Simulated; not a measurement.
{"formula": "BaUP2S8", "space_group": "P4_2/mbc", "property": "effective masses", "method": {"name": "r²SCAN+rVV10 without spin–orbit coupling or phonons, as the bare bands' conductivity masses, averaged over each edge's carriers at 300 K", "program": "The DFT code and BoltzTraP2 26.3.1"}, "notes": ["A carrier's mass is the harmonic mean over directions.", "The distance to the next band is the least at one k-point, among the states within 0.1 eV of the edge.", "The masses are averaged over magnetic domains.", "A density-of-states mass is that of one band with both spins which would hold as many carriers.", "The moments are held in their order, which a real crystal may have lost at 300 K. Another order, even of nearly the same energy, can halve or double a heavy mass.", "Values are capped at 50 mₑ. A heavier mass is only rough, and the interpolation's noise can make it far too light.", "In reality an actinide's 5f bands are much changed by spin–orbit coupling and by correlation, which are left out, so the figures for any edge that is made of them are only a rough guide.", "The remaining notes are on the crystal's structure and ground state.", "A partly filled 5f shell has several states in r²SCAN, and a calculation can end in one that is up to 0.1 eV per atom above the lowest, with another gap and another ranking of the magnetic orders.", "The ground state's moments on uranium are the spins alone, without the orbital moments that spin–orbit coupling brings. The real moments on uranium, and their order, may be quite different, or they may vanish.", "r²SCAN puts the filled 5f levels of uranium too high and the empty ones too low, so the real gap may be much wider than r²SCAN's.", "With spin–orbit coupling a gap in r²SCAN+rVV10 is usually too narrow, so it needn't be nearer the real one than the gap without.", "r²SCAN+rVV10 can choose the wrong magnetic order, or give one to a crystal that really has none."], "caution": "Some of these results are doubtful; see the notes after them.", "values": {"electron_mass_mₑ": 28, "electron_masses_by_direction_mₑ": {"in the ab plane": "over 50", "along c": 11}, "electron_density_of_states_mass_mₑ": 8.2, "effective_density_of_conduction_states_at_300_K_per_cm3": 5.9e+20, "conduction_bottom_at": "X", "distance_to_the_next_conduction_band_of_its_spin_eV": 0.0, "distance_to_the_conduction_bottom_of_the_other_spin_eV": 0.88, "hole_mass_mₑ": 13, "hole_masses_by_direction_mₑ": {"in the ab plane": "over 50", "along c": 4.7}, "hole_density_of_states_mass_mₑ": 7.6, "effective_density_of_valence_states_at_300_K_per_cm3": 5.2e+20, "valence_top_at": "Γ", "distance_to_the_next_valence_band_of_its_spin_eV": 0.0, "distance_to_the_valence_top_of_the_other_spin_eV": 0.66}, "structure": {"cell": {"a": 11.214, "c": 9.692}, "sites": [["Ba", "4d", 0, 0.5, 0.25], ["U", "4b", 0, 0, 0.25], ["P", "8h", 0.0369, 0.2305, 0], ["S", "8h", 0.1343, 0.0747, 0], ["S", "8h", 0.1395, 0.3764, 0], ["S", "16i", 0.0696, 0.7743, 0.1727]], "relaxed_in": "r²SCAN+rVV10", "starting_structure": "a calculated one from the Materials Project"}, "ground_state": {"method": "r²SCAN+rVV10", "program": "dft", "energy_above_hull_meV_per_atom": 0, "magnetic_order": "ferromagnetic", "kind_of_order_is_decided_in_this_method": false}, "notes_on_the_results": {"notes": ["Electrons, whose edge lies at X: 120 mₑ in the ab plane and 10.9 along c, with a harmonic mean of 27.9. Their density-of-states mass, that of one band with both spins which would hold as many carriers as all their valleys do, is 8.17 mₑ. At the edge's own wavevector, the next band of its spin lies 0.01 eV higher. Among the states within 0.1 eV of the edge, that vertical distance falls to zero. The other spin's edge lies about 0.88 eV higher.", "The valence band comes within 0.02 eV of its top at X too.", "Holes, whose edge lies at Γ: 160 mₑ in the ab plane and 4.71 along c, with a harmonic mean of 13.3. Their band comes within 0.02 eV of that edge at X, where the gap counts as direct. Their density-of-states mass, that of one band with both spins which would hold as many carriers as all their valleys do, is 7.57 mₑ. At the edge's own wavevector, the next band of its spin lies 0.03 eV lower. Among the states within 0.1 eV of the edge, that vertical distance falls to zero. The other spin's edge lies about 0.66 eV lower.", "The gap of these bands, 0.82 eV, is well under HSE06's, 2.58, so their edges may be other states than the real ones, or have other shapes.", "The remaining notes are on the crystal's structure and ground state.", "A distortion to a lower symmetry shifts atoms by up to 0.02 Å, which is averaged out in the structure that is given.", "The ground state's band edges weren't searched for again with spin–orbit coupling, so its gap with that may be too wide."], "on_the_method": {"known_error": "We have no test on magnets or on bands as narrow as its electrons' and holes', whose masses depend strongly on the functional, and whose real carriers often hop as small polarons."}}, "run_times": {"this_property": ["r²SCAN+rVV10 single point with band energies, 6 runs (48 atoms, 36 k-points, spin-polarised): from 2.5 min (bands at 16 k-points) to 7.0 min (bands at 160 k-points) on 16 vCPUs (AMD EPYC), summing to 34 min.", "BoltzTraP2, band interpolation and Boltzmann transport (48 atoms, 20 bands, 75 irreducible k-points): 3 s on 4 vCPUs (AMD EPYC).", "Together these used 9.1 vCPU-hours."]}}